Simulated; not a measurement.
{"formula": "ZnCr2Se4", "space_group": "Fd-3m", "property": "relaxed structure and ground state", "method": {"name": "rVV10", "program": "VASP 6.6.1", "in_general": "The crystal is relaxed with density functional theory in VASP, a plane-wave PAW code, using rVV10, a nonlocal van der Waals functional, with spin. DFT starts from a learned potential's guess (PET-MAD or PET-OMat) where that lies near the starting structure, and from the starting structure too where the guess goes far. A few collinear magnetic orders are tried wherever a moment survives, and the relaxation keeps the starting symmetry unless such an order lowers it. All this is at 0 K, for perfectly ordered crystals, without zero-point energy, spin–orbit coupling or a Hubbard U. VASP gives the energies, forces and stresses, and our own optimiser moves the atoms and the cell, with the stress corrected for the finite cutoff.", "caveats": ["This functional's exchange is a GGA's, which makes a magnetic insulator's gap far too narrow, or closes it. In our test rev-vdW-DF2 gave NiCl₂ 1.0 eV, where HSE06 gave 4.2.", "The ground state's runs didn't search the filling of the open d or f shell, so a state of lower energy, perhaps with a gap, may have been missed."]}, "notes": ["This functional's exchange is a GGA's, which makes a magnetic insulator's gap far too narrow, or closes it. In our test rev-vdW-DF2 gave NiCl₂ 1.0 eV, where HSE06 gave 4.2."], "caution": "Some of these results are doubtful; see the notes after them.", "structure": {"origin_choice": 2, "cell": {"a": 10.661}, "sites": [["Zn", "8a", 0.125, 0.125, 0.125], ["Cr", "16d", 0.5, 0.5, 0.5], ["Se", "32e", 0.26, 0.26, 0.26]], "relaxed_in": "rVV10", "starting_structure": "a calculated one from the Materials Project", "before_relaxation": {"space_group": "Fd-3m", "origin_choice": 2, "cell": {"a": 10.542}, "sites": [["Zn", "8a", 0.125, 0.125, 0.125], ["Cr", "16d", 0.5, 0.5, 0.5], ["Se", "32e", 0.2596, 0.2596, 0.2596]]}}, "values": {"volume_Å3_per_atom": 21.64, "density_g_per_cm3": 5.32, "formation_energy_eV_per_atom": -0.54, "band_gap_eV": 0.1, "least_direct_gap_eV": 0.19, "magnetic_order": "ferromagnetic", "net_spin_moment_μB_per_formula_unit": 6.0, "largest_atomic_spin_moment_μB": 2.8}, "notes_on_the_results": {"notes": ["Relaxed ZnCr₂Se₄: space group Fd-3m, 14 atoms in the primitive cell, 21.64 Å³ per atom, 5.32 g/cm³", "Neighbours: Zn has 4 Se at 2.49 Å [ZnSe₄ tetrahedron]. Cr has 6 Se at 2.56 Å [CrSe₆ octahedron, angles 85 to 95°]. Se has 1 Zn at 2.49 Å and 3 Cr at 2.56 Å. The shortest Cr–Cr distance is 3.77 Å.", "Formation energy: −0.540 eV per atom, from hcp Zn (space group P6_3/mmc), antiferromagnetic bcc Cr (space group Im-3m) and trigonal Se (space group P3_121).", "Magnetism: undecided, since the lowest states are too close to rank with confidence. One has opposed spins and no net moment, and the results here are for another, which is ferromagnetic, with a net moment of 6.00 μB per formula unit (μ₀M = 0.461 T). The moments within atomic spheres, whose radii are about 0.4 of each atom's shortest bond and so grow with it, are Cr 2.80, Se −0.06 μB.", "No state is clearly lower than this one, of those found from seven collinear starts. On the structure relaxed from parallel spins, rougher runs with fewer k-points give the states these energies in meV per Cr, by the share of Cr–Cr pairs that are opposed: parallel, 0; 1/3 at 3.77 Å and 2/3 at 6.53 Å, +1.1; 1/4 at 3.77 Å and half at 6.53 Å, +1.5; 2/3 at 3.77 Å and 1/3 at 6.53 Å, +16.2. With each relaxed and with the full k-points, the best other state lies 0.6 meV per Cr lower. That is within these runs' error, and here parallel spins are shown. The gap depends on the order: in rVV10 and on the same k-points, the other state, with opposed spins and no net moment, has a gap that is 0.67 eV wider. The list leaves out further states, from +19.7 up.", "Band gap (rVV10): 0.10 eV, from the top of the valence bands at a point near k = (0.38, 0.29, 0) in the majority spin to the bottom of the conduction bands at Γ in the other. At their nearest, the two edges' k-points lie 0.28 Å⁻¹ apart. The least direct gap within one spin is 0.19 eV, at Γ. Here k is in the reciprocal axes of the conventional cell."]}, "run_times": {"this_calculation": ["VASP, rVV10 single point, 7 runs (14 atoms): from 38 s (16 k-points, spin-polarised, light settings) to 96 s (4×4×4 k-mesh, spin-polarised) on 16 vCPUs (AMD EPYC), summing to 7.2 min.", "VASP, rVV10 single point, 4 runs (28 atoms, 32 k-points, spin-polarised): from 3.7 min (light settings) to 5.1 min on 32 vCPUs (AMD EPYC), summing to 17 min.", "The learned potential PET-OMat, finite-difference Hessian to precondition DFT's relaxation, 2 runs: 9 s (14 atoms) and 13 s (28 atoms) on 4 vCPUs.", "VASP, rVV10 relaxation (14 atoms, 4×4×4 k-mesh, spin-polarised, 3 steps): 3.8 min on 16 vCPUs (AMD EPYC).", "VASP, rVV10 relaxation (28 atoms, 3×3×3 k-mesh, spin-polarised, 4 steps): 12 min on 32 vCPUs (AMD EPYC).", "VASP, rVV10 single point with band energies (14 atoms, 4×4×4 k-mesh, bands at 44 k-points, spin-polarised): 7.1 min on 16 vCPUs (AMD EPYC).", "Together these used 20 vCPU-hours."]}}